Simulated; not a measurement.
{"formula": "CO2", "space_group": "R-3c", "property": "band gap", "method": {"name": "HSE06, without phonons or spin–orbit coupling, but for the values that name the coupling", "program": "dft", "known_error": "In our tests on crystals of molecules or rare-gas atoms, HSE06's gap was 2 to 4.6 eV narrower than our G₀W₀'s and 3.8 narrower than one measured band gap, though 0.3 above one edge of absorption."}, "notes": ["Coordinates of k are in the reciprocal axes of the conventional cell."], "caution": "The crystal's structure or ground state is in some doubt; see the notes after the results.", "structure": {"cell": {"a": 9.672, "c": 11.963}, "sites": [["C", "6b", 0, 0, 0], ["C", "18e", 0.253, 0, 0.25], ["O", "12c", 0, 0, 0.097], ["O", "36f", 0.0168, 0.4775, 0.8785]], "relaxed_in": "r²SCAN+rVV10", "starting_structure": "a calculated one from the Materials Project"}, "values": {"band_gap_eV": 8.5, "gap_type": "indirect", "valence_top_at": "zone-boundary point k = (0, 0.5, 1)", "conduction_bottom_at": "Γ", "least_direct_gap_eV": 8.61, "least_direct_gap_at": "Γ", "band_gap_with_spin_orbit_eV": 8.5}, "ground_state": {"method": "r²SCAN+rVV10", "program": "dft", "energy_above_hull_meV_per_atom": 10, "band_gap_eV": 7.28, "magnetic_order": "none"}, "notes_on_the_results": {"notes": ["Spin–orbit coupling doesn't change the gap in r²SCAN on this structure, and so is taken not to change HSE06's.", "The remaining notes are on the crystal's structure and ground state.", "The crystal lies 10 meV per atom above another structure of this formula, a measured one (COD 9007643) in space group Pa-3."]}, "run_times": {"this_property": ["HSE06 single point with band energies (24 atoms, 3×3×3 k-mesh, bands at 3 k-points): 19 s on 16 vCPUs (AMD EPYC).", "r²SCAN single point, 2 runs (24 atoms): 7 s (32 k-points) and 15 s (128 k-points) on 4 vCPUs (Intel Xeon).", "r²SCAN single point with band energies (24 atoms, 32 k-points, bands at 42 k-points): 2 s on one H100 GPU.", "r²SCAN single point with band energies, 2 runs (24 atoms, 32 k-points): 8 s (bands at 20 k-points) and 9 s (bands at 11 k-points) on 4 vCPUs.", "r²SCAN+SOC single point with band energies (24 atoms, 32 k-points, with a search for the band edges over many further k-points): 15 s on 16 vCPUs (Intel Xeon).", "Together these used 12 vCPU-minutes and 2 s of an H100.", "Of these, the runs added for a study of the band edges with spin–orbit coupling (methods run: r²SCAN, r²SCAN+SOC) used 6.6 vCPU-minutes and 2 s of an H100.", "A calculation may also rest on runs that weren't added for it."]}}